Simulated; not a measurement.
{"fragment": "Al(N(CH3)2)F", "formula": "AlC2H6NF", "face": "Ni₂Al₃(10-11)", "about": "Part of a network of reactions for the thermal atomic layer deposition of Ni2Al3 on itself. The slab was cut from the crystal at rev-vdW-DF2's lattice (a = 4.023, c = 4.895 Å), and is 8.5 Å thick, with its lowest 56% of atoms held and Al outermost. In rev-vdW-DF2 it had the lowest surface energy of 27 endings of 9 low-index faces that aren't polar, each in its smallest cell, at chemical potentials midway between those of the film's equilibria with its two neighbouring solids. In rev-vdW-DF2's tests of this slab with Cl, CO and an adatom, a finer k-mesh than the energies' moved an energy of adsorption by up to 0.01 eV (0.9%), a wider cell (where the site was the same) by 0.01 eV (0.9%), and more held layers by 0.04 eV (2.9%), where the percentages are of those energies' mean size.", "method": "Plane-wave PAW DFT. rev-vdW-DF2 made the structures and vibrations, from starts that learned potentials proposed, and r²SCAN+rVV10, optB88-vdW and RPBE are single points on those structures. optB88-vdW is close kin to rev-vdW-DF2, so their agreement shows little, and RPBE has no dispersion, so it binds large fragments too weakly. A star marks what is adsorbed. Each fragment is alone in its cell on a clean face, where a film that grows is crowded and rough. Energies are electronic, with no zero-point energy unless they say so. The slab is Al60Ni30, with its lowest 50 atoms held, in a cell of 1.21 nm² by 27.5 Å, with a dipole correction. Its k-mesh is 2×2 shifted for structures and 3×3 for energies, which are extrapolated from a Gaussian smearing of 0.2 eV. Each energy had a search for lower electronic states. rev-vdW-DF2's also tested for a magnet, and the other methods have spin only where it found one. Free molecules and solids were relaxed in rev-vdW-DF2 too, in cells and meshes of their own, and each method has one cutoff for them and the slab. Atoms count as bonded within 1.22 times the sum of their covalent radii plus 0.1 Å, and hollows of different stacking aren't told apart. Wavenumbers are with the slab held still, so by the reduced mass the stretch of a bond to one of its atoms is too low, by up to about half where that atom is much the lighter.", "search": "The learned potential PET-MAD relaxed 112 starts, which were made by docking it at random sites. It then tried 96 changes to the lowest. Another learned potential relaxed 144 more starts. DFT relaxed 5 of the proposed structures.", "known_errors": ["Against 9 binding energies of H, O and small molecules on Ru, Rh and Ir, derived from measurements, the mean absolute error was 0.33 eV (29% of the mean size) in rev-vdW-DF2, 0.49 (43%) in r²SCAN+rVV10, 0.33 (29%) in optB88-vdW and 0.29 (25%) in RPBE. In rev-vdW-DF2, all of them were too strong. RPBE's error is mostly that of NH₃ and two alkanes, which it binds too weakly or not at all. In rev-vdW-DF2, 7 differences between them of over 0.2 eV (0.61 on average) were 25% off, and 100% had the right sign. So rev-vdW-DF2 missed our pass mark (0.2 eV and 25%, with differences under 50% off and 85% right in sign). Trends between faces are barely tested. No measured case had a halogen, a precursor or a large ligand, or was on Mo or a compound.", "In all 26 whole reactions that were checked against tabulated enthalpies (of metal halides, carbonyls and RuO₄), all four methods put the way from the gaseous precursor to the film too far uphill, by a mean 1.6 to 1.9 eV a molecule (47% to 57% of the mean size). Their spread doesn't show this error, and how it's shared among the steps is unknown.", "A random 75 early fragments were searched again, about three times as hard and from another seed. In rev-vdW-DF2 that found a state over 0.1 eV lower (3% of a mean formation energy) in 6 of them, by at most 0.8 eV. The larger ones among them had had about 50 to 65 starts on PET-MAD, where later ones have 112."], "first_starts_that_became_something_else_on_PET-MAD": {"Al(N(CH3)2)* + F*": 2}, "formation_energy_eV": {"reaction": "Al(solid) + 2 CH4(g) + NH3(g) + HF(g) → Al(N(CH3)2)F* + 3 H2(g)", "rev-vdW-DF2": -1.43, "r²SCAN+rVV10": -1.35, "optB88-vdW": -1.71, "RPBE": -0.19, "range": "1.52 eV, 130% of their mean size (0.36 eV without RPBE)", "signs": "agree"}, "in_rev-vdW-DF2": {"bonded": "Al to 4 Al; N to 1 Al", "bonds_to_the_slab_Å": {"Al1–Al(s)": [2.64, 2.75, 2.76, 2.8], "N6–Al(s)": [1.99]}, "own_bonds_Å": {"Al1–N6": 1.98, "C2–N6": 1.48, "N6–C7": 1.48, "Al1–F11": 1.69}, "bader_charge_e": -0.64, "bader_charges_e": {"Al1": 1.17, "C2": 0.28, "N6": -1.51, "C7": 0.28, "F11": -0.89}, "work_function_eV": {"clean": 3.87, "with_it": 4.11}, "largest_move_of_a_slab_atom_Å": 0.38, "poses_and_their_eV_above_it_on_the_structures_mesh": [["Al to 4 Al; N to 1 Al", 0.0], ["Al to 4 Al; N to 1 Al", 0.02], ["Al to 4 Al; N to 1 Al", 0.19], ["Al to 4 Al and 1 Ni; N to 1 Al; F to 1 Al", 0.31], ["Al to 4 Al; F to 1 Al", 0.63]], "structure_Å": "Al1 0.00 0.00 2.00; C2 2.29 1.50 2.90; H3 2.10 1.18 3.94; H4 2.90 0.73 2.41; H5 2.87 2.44 2.93; N6 1.01 1.70 2.18; C7 0.24 2.73 2.90; H8 -0.73 2.90 2.40; H9 0.79 3.69 2.93; H10 0.05 2.41 3.94; F11 -0.27 -0.47 3.59; Al(s) -1.63 1.07 0.05; Al(s) 1.71 -0.93 0.05; Al(s) 1.10 1.84 0.20; Al(s) -0.92 -1.54 0.06"}, "run_times": ["a search for a fragment's poses with the learned potential PET-MAD (101 atoms): 545 s on 16 vCPUs (AMD EPYC).", "relaxations with a learned potential, and not DFT (101 atoms): 26 s on one shared H100.", "rev-vdW-DF2 relaxation of a slab, 6 runs (90 to 101 atoms): 31 to 270 s each on 16 vCPUs (AMD EPYC, Intel Xeon).", "rev-vdW-DF2 single point on a slab, with a search for lower electronic states, 3 runs (90 to 101 atoms): 22 to 587 s each on 16 vCPUs (AMD EPYC, Intel Xeon).", "r²SCAN+rVV10 single point on a slab, with a search for lower electronic states, 2 runs (90 to 101 atoms): 116 to 209 s each on 16 vCPUs (AMD EPYC, Intel Xeon).", "optB88-vdW single point on a slab, with a search for lower electronic states, 2 runs (90 to 101 atoms): 123 to 129 s each on 16 vCPUs (Intel Xeon).", "RPBE single point on a slab, with a search for lower electronic states, 2 runs (90 to 101 atoms): 52 to 205 s each on 16 vCPUs (AMD EPYC, Intel Xeon).", "rev-vdW-DF2 force constants of an adsorbate by finite differences in the DFT code, 2 runs (101 atoms): 769 to 880 s each on 16 vCPUs (Intel Xeon)."]}